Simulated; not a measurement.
{"formula": "InHfF6", "space_group": "Fm-3m", "property": "effective masses", "method": {"name": "r²SCAN without spin–orbit coupling or phonons, as the bare bands' conductivity masses, averaged over each edge's carriers at 300 K", "program": "The DFT code and BoltzTraP2 26.3.1"}, "notes": ["The distance to the next band is the least at one k-point, among the states within 0.1 eV of the edge.", "The masses are averaged over magnetic domains.", "The moments are held in their order, which a real crystal may have lost at 300 K. Another order, even of nearly the same energy, can halve or double a heavy mass.", "The remaining notes are on the crystal's structure and ground state.", "r²SCAN can choose the wrong magnetic order, or give one to a crystal that really has none."], "caution": "Some of these results are doubtful; see the notes after them.", "values": {"electron_mass_mₑ": 3.4, "electron_density_of_states_mass_mₑ": 3.4, "effective_density_of_conduction_states_at_300_K_per_cm3": 1.6e+20, "distance_to_the_next_conduction_band_of_its_spin_eV": 2.74, "hole_mass_mₑ": 7.8, "hole_density_of_states_mass_mₑ": 16, "effective_density_of_valence_states_at_300_K_per_cm3": 1.6e+21, "distance_to_the_next_valence_band_of_its_spin_eV": "over 3"}, "structure": {"cell": {"a": 8.618}, "sites": [["In", "4a", 0, 0, 0], ["Hf", "4b", 0.5, 0.5, 0.5], ["F", "24e", 0.2675, 0, 0]], "relaxed_in": "r²SCAN", "starting_structure": "a calculated one from the Alexandria database"}, "ground_state": {"method": "r²SCAN", "program": "dft", "energy_above_hull_meV_per_atom": 166, "magnetic_order": "antiferromagnetic"}, "notes_on_the_results": {"notes": ["Holes: 7.82 mₑ in all directions. Their density-of-states mass, with all bands and valleys, is 16.0 mₑ. At the edge's own wavevector, the next band of its spin lies 5.16 eV lower. Among the states within 0.1 eV of the edge, that vertical distance falls to about 4.93 eV.", "The gap of these bands, 0.77 eV, is well under HSE06's, 1.57, so their edges may be other states than the real ones, or have other shapes.", "The magnetic cell is twice as large as the crystal's primitive cell. That folds the bands, so the next band can be the same one, brought from another wavevector.", "The remaining notes are on the crystal's structure and ground state.", "Where a spin is spread over several atoms, as here, the gap in r²SCAN was typically about half of HSE06's in our tests."], "on_the_method": {"known_error": "We have no test on magnets or on bands as narrow as its electrons' and holes', whose masses depend strongly on the functional, and whose real carriers often hop as small polarons."}}, "run_times": {"this_property": ["r²SCAN single point with band energies, 6 runs (16 atoms, 256 k-points, spin-polarised): from 10 s (bands at 1 k-point) to 48 s (bands at 320 k-points) on 16 vCPUs (AMD EPYC), summing to 2.8 min.", "BoltzTraP2, band interpolation and Boltzmann transport (16 atoms, 4 bands, 246 irreducible k-points): 5 s on 4 vCPUs (AMD EPYC).", "Together these used 45 vCPU-minutes."]}}